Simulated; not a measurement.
{"formula": "MoI2", "space_group": "Cmce", "property": "relaxed structure and ground state", "method": {"name": "r²SCAN+D4", "program": "dft", "in_general": "The crystal is relaxed with density functional theory in a plane-wave PAW code, using r²SCAN+D4, with spin. That is r²SCAN, a meta-GGA functional, with the D4 correction for dispersion forces. DFT starts from a learned potential's guess (PET-MAD or PET-OMat) where that lies near the starting structure, and from the starting structure too where the guess goes far. A few collinear magnetic orders are tried wherever a moment survives, and the relaxation keeps the starting symmetry unless such an order lowers it. All this is at 0 K, for perfectly ordered crystals, without zero-point energy, spin–orbit coupling or a Hubbard U. D4 adds an attraction between pairs of atoms, whose strength goes by their elements, their numbers of neighbours and their estimated charges, and a term for triples. For many elements the pairs' strength can change abruptly with the number of neighbours, which put steps of up to 40 meV per atom in the energies of their measured crystals as we scaled the cells. Such steps turned up with Be, Na, Mg, K, Ca, Cr, Mn, Fe, Co, Ni, Rb, Sr, Tc, Ru, Pd, In, Sn, Cs, Ba, Eu, Re, Os, Tl and Pb, though seldom with some of them. Smaller ones, of up to about 7 meV per atom, also turned up with some of the other elements, most often Mo and W.", "caveats": ["Spin–orbit coupling, which is left out, may narrow this gap. In our tests on 207 iodides, pooled over methods from PBE and r²SCAN to hybrids and G₀W₀, it took 0.2 eV off the gap in the median, and up to 0.5."]}, "values": {"volume_Å3_per_atom": 35.82, "density_g_per_cm3": 5.4, "formation_energy_eV_per_atom": -0.449, "band_gap_eV": 1.9, "least_direct_gap_eV": 1.9, "magnetic_order": "none"}, "structure": {"cell": {"a": 16.038, "b": 12.684, "c": 12.678}, "sites": [["Mo", "8d", 0.117, 0, 0], ["Mo", "8f", 0, 0.0656, 0.1331], ["Mo", "8f", 0, 0.1331, 0.9345], ["I", "8d", 0.2935, 0, 0], ["I", "8f", 0, 0.1536, 0.3464], ["I", "16g", 0.1224, 0.0714, 0.7912], ["I", "16g", 0.1228, 0.2086, 0.0714]], "relaxed_in": "r²SCAN+D4", "starting_structure": "a measured one from the Crystallography Open Database", "before_relaxation": {"space_group": "Cmce", "cell": {"a": 15.803, "b": 12.562, "c": 12.562}, "sites": [["Mo", "8d", 0.1193, 0, 0], ["Mo", "8f", 0, 0.0654, 0.1356], ["Mo", "8f", 0, 0.1357, 0.9347], ["I", "8d", 0.2968, 0, 0], ["I", "8f", 0, 0.1505, 0.3492], ["I", "16g", 0.1233, 0.0736, 0.7915], ["I", "16g", 0.1237, 0.2086, 0.0733]]}}, "measured": ["Measured at an unlisted temperature: a = 15.803 Å, b = 12.562 Å and c = 12.562 Å (Zhurnal Neorganicheskoi Khimii 26, 1964, 1981; COD 1529547). The relaxed volume is 3.4% larger. In the measured cell, the relaxed fractional coordinates put every atom within 0.06 Å of its measured place."], "notes_on_the_results": {"notes": ["Relaxed MoI₂: space group Cmce, 36 atoms in the primitive cell, 35.82 Å³ per atom, 5.40 g/cm³", "Neighbours: Mo1, Mo2 and Mo3 have 4 Mo at 2.66 Å and 5 I at 2.79 to 2.93 Å. I1 has 1 Mo at 2.83 Å. I2 has 2 Mo at 2.93 Å (135° apart). I3 and I4 have 3 Mo at 2.79 to 2.80 Å.", "The strongest bonds, judged by their lengths, form layers, and the shortest contact between those is I–I at 4.03 Å.", "DFT ends in this structure both from the starting structure and from a learned potential's guess.", "Formation energy: −0.449 eV per atom, from bcc Mo (space group Im-3m) and solid I₂ (space group Cmce).", "Magnetism: no moments survive from a start with parallel spins.", "Band gap (r²SCAN+D4): 1.90 eV, direct, at a point near k = (0, 0.49, 0.4). The conduction bands are as low at the zone-boundary point k = (0.5, 0.5, 0.5), to within 0.01 eV. Spin–orbit coupling, which is left out, may narrow this gap. In our tests on 207 iodides, pooled over methods from PBE and r²SCAN to hybrids and G₀W₀, it took 0.2 eV off the gap in the median, and up to 0.5. Here k is in the reciprocal axes of the conventional cell."]}, "run_times": {"this_calculation": ["The learned potential PET-MAD, first guess at the structure, which DFT may not use (36 atoms): 13 s on 4 vCPUs (Intel Xeon).", "r²SCAN+D4 single point, 2 runs (36 atoms, 8 k-points, spin-polarised): 47 to 48 s each on 16 vCPUs (AMD EPYC).", "r²SCAN+D4 relaxation, 4 runs (36 atoms): from 14 s (8 k-points, 4 steps) to 43 s (36 k-points, 2 steps) on 16 vCPUs, summing to 1.8 min.", "r²SCAN+D4 single point with band energies, 4 runs (36 atoms, 8 k-points): from 14 s (bands at 6 k-points) to 52 s (bands at 25 k-points) on 16 vCPUs (AMD EPYC), summing to 1.8 min.", "Together these used 85 vCPU-minutes."]}}